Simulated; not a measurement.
{"formula": "ZnTiO3", "space_group": "R3c", "property": "relaxed structure and formation energy", "method": {"name": "r²SCAN", "program": "dft", "known_error": "On oxides and halides in our tests, it missed measured formation enthalpies by 0.07 eV per atom and volumes by 1% on average. Its competing phases and elements may have used one too. Put on one zero, their energies agreed within 0.13 meV per atom in nine of ten, but about one magnetic run in fifty ended in another state."}, "notes": ["A learned potential took the relaxation's first steps, and DFT finished it. No distortion of lower symmetry was looked for, except any that an order of spins or orbitals brings, so the crystal may be unstable against one.", "The hull is built from a list of measured and predicted phases of these elements, in the same method. Most of those were relaxed by a learned potential and then loosely by DFT, which in a few left the potential's cell as it was.", "In our tests the cohesive energies of 22 transition metals missed by 0.4 eV per atom on average, and a compound carries its elements' errors in proportion.", "The formation energy is relative to hcp Zn, ω-Ti (lower in r²SCAN than its usual form) and O₂ molecules.", "A real form can lie above another if it is made at high pressure or temperature. DFT can also misrank two forms, as r²SCAN puts rutile above anatase, and hcp Co above bcc.", "In a wide-gap oxide of Ti, V, Nb, Ta, Mo or W, the gap in r²SCAN is typically 0 to 15% below the measured edge of absorption, by our tests."], "values": {"formation_energy_eV_per_atom": -2.629, "energy_above_hull_meV_per_atom": 35, "cohesive_energy_eV_per_atom": 5.56, "band_gap_eV": 3.28, "gap_is_direct": false, "least_direct_gap_eV": 3.34, "density_g_per_cm3": 5.22, "volume_Å3_per_atom": 10.26, "magnetic_order": "none", "dimensions_of_bonding": 3, "is_polar": true, "nearest_neighbours_Å": {"Ti–O": 1.86, "Zn–O": 2.01}, "neighbours": {"Zn": "6 O (3 at 2.01 and 3 at 2.24 Å) [ZnO₆ octahedron, uneven bonds, angles 75 to 109°]", "Ti": "6 O (3 at 1.86 and 3 at 2.12 Å) [TiO₆ octahedron, uneven bonds, angles 79 to 100°]", "O": "2 Ti at 1.86 and 2.12 Å and 2 Zn at 2.01 and 2.24 Å"}, "shortest_distances_of_other_pairs_Å": {"Zn–Ti": 3.03, "Zn–Zn": 3.72, "Ti–Ti": 3.72}, "lowest_mixture_of_other_formulas": [{"formula": "Zn2Ti3O8", "space_group": "P4_332", "share_of_atoms": 0.867, "formation_energy_eV_per_atom": -2.822, "structure_is_from": "the Materials Project"}, {"formula": "ZnO", "space_group": "P6_3mc", "share_of_atoms": 0.133, "formation_energy_eV_per_atom": -1.636, "structure_is_from": "the Materials Project"}], "energy_above_that_mixture_meV_per_atom": 35}, "measured": ["Measured on ZnTiO3 (R-3): band gap 3.1 eV.", "Measured on ZnTiO3 (R-3): band gap 3.06 eV.", "Measured on ZnTiO3 (R-3): density 5.16 g/cm³.", "Measured on ZnTiO3 (R-3): formation enthalpy -309.1 kcal/mol (298 K).", "Measured on ZnTiO3 (R-3): formation enthalpy -309.1 kcal/mol, or -2.681 eV/atom (298 K)."], "structure": {"cell": {"a": 5.083, "c": 13.752}, "sites": [["Zn", "6a", 0, 0, 0], ["Ti", "6a", 0, 0, 0.2204], ["O", "18b", 0.0429, 0.3434, 0.2829]], "relaxed_in": "r²SCAN", "before_relaxation": {"source": "a calculated one from the Materials Project", "space_group": "R3c", "cell": {"a": 5.142, "c": 13.952}, "sites": [["Zn", "6a", 0, 0, 0], ["Ti", "6a", 0, 0, 0.2213], ["O", "18b", 0.0428, 0.3419, 0.2836]]}}, "notes_on_the_results": {"notes": ["Through its 6 O, Zn shares a face with 1 Ti, edges with 3 Ti, and corners with 6 Zn (Zn–O–Zn 122°) and 3 Ti. Through its 6 O, Ti shares a face with 1 Zn, edges with 3 Zn, and corners with 3 Zn and 6 Ti (Ti–O–Ti 138°).", "Another structure of this formula, one from the Materials Project in space group R-3, lies 26 meV per atom below the crystal. That structure has a formation energy of −2.655 eV per atom and 10.3 Å³ per atom, and is listed with 10 atoms in its primitive cell. On its own mesh of k-points, that structure's gap is 3.5 eV in r²SCAN. The Materials Project or the COD lists a sample in that space group.", "The relaxed crystal is itself among the listed phases, one from the Materials Project, and the Materials Project or the COD lists a sample in its space group.", "No moments survive from a start with parallel spins.", "The band gap is indirect, from Γ to a point near k = (0.25, 0.37, 1). The least direct gap lies at Γ. Here k is in the reciprocal axes of the conventional cell."]}, "run_times": {"relaxation_and_ground_state": ["r²SCAN single point, 2 runs (10 atoms): 12 s (108 k-points, spin-polarised) and 13 s (432 k-points) on 4 vCPUs (AMD EPYC).", "r²SCAN relaxation (10 atoms, 108 k-points, 5 steps): 5 s on 4 vCPUs (AMD EPYC).", "r²SCAN single point with band energies, 2 runs (10 atoms, 108 k-points): 10 s (bands at 11 k-points) and 11 s (bands at 66 k-points) on 4 vCPUs (Intel Xeon Platinum 8488C).", "Together these used 3.4 vCPU-minutes."]}}